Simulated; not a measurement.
{"formula": "Zn3In2Se6", "space_group": "R3", "property": "point defect", "of": {"defect": "Se on Zn's site"}, "method": {"name": "r²SCAN+rVV10 supercell at one k-point, searched from several starting structures in PBEsol, corrected for its size, and set against HSE06's band edges", "program": "VASP 6.6.1, with our DFT code for the band edges and the permittivity, and pydefect 0.10.1 for the correction"}, "notes": ["Charges from +4 to −2 were calculated, in a supercell of 55 atoms whose images lie 10.4 Å apart. There, at one mean-value k-point, away from Γ, VASP relaxed 26 defect structures with PBEsol, and then, with r²SCAN+rVV10, the best at each charge that the defect held. A relaxation stops, often at its first step in the second functional, once it is predicted to gain under 4 meV more in the first or 8 meV in the second, and that gain is counted. One that runs out of steps may have up to 50 meV left. The size correction (after Kumagai and Oba) uses a static permittivity of 9.7 to 11.1 by axis.", "The remaining notes are on the crystal's structure and ground state.", "The gap in r²SCAN+rVV10 is typically 20 to 30% too narrow, by our tests."], "caution": "Some of these results are doubtful; see the notes after them.", "structure": {"cell": {"a": 6.956, "c": 19.848}, "sites": [["Zn", "9b", 0.0016, 0.3139, 0], ["In", "3a", 0, 0, 0.1632], ["In", "3a", 0, 0, 0.4964], ["Se", "3a", 0, 0, 0.2957], ["Se", "3a", 0, 0, 0.6279], ["Se", "3a", 0, 0, 0.9503], ["Se", "9b", 0.0363, 0.3699, 0.456]], "relaxed_in": "r²SCAN+rVV10", "starting_structure": "a calculated one, made by putting other elements into a structure from the Materials Project or the Crystallography Open Database and relaxing it with the learned potential PET-OMat"}, "values": {"host_band_gap_eV": 1.88, "stable_charges": [2, 1, 0, -2], "further_charges_may_be_stable": true, "transition_levels": [{"charges": "+2/+1", "above_valence_band_eV": 0.1, "below_conduction_band_eV": 1.78}, {"charges": "+1/0", "above_valence_band_eV": 0.45, "below_conduction_band_eV": 1.44}, {"charges": "0/-2", "above_valence_band_eV": 1.55, "below_conduction_band_eV": 0.34}], "formation_energy_with_fermi_level_at_valence_band_top_eV": {"+2": 0.81, "+1": 0.91, "0": 1.35, "-1": 2.9, "-2": 4.45}, "formation_energy_with_fermi_level_in_mid_gap_eV": 1.35, "growth_for_these_energies": {"favours_the_defect": "most", "chemical_potentials_from_elements_at_0_K_eV": {"Se": 0.0, "Zn": -1.66}, "in_equilibrium_with": ["the phases into which the crystal would decompose, in its place", "elemental Se", "solid ZnSe from the Materials Project"]}, "opposite_growth": {"chemical_potentials_from_elements_at_0_K_eV": {"Se": -0.89, "Zn": -0.77}, "in_equilibrium_with": ["the phases into which the crystal would decompose, in its place", "solid ZnSe from the Materials Project", "solid ZnIn₂Se₄ from the Materials Project", "solid InSe from the Materials Project"], "adds_to_formation_energy_eV": 1.77}, "unpaired_electrons": {"+2": 0, "+1": 1, "0": 0, "-2": 0}, "capture_of_a_carrier": {"charge_before": 1, "captures": "electron", "zero_phonon_line_eV": 1.44, "relaxation_energy_eV": 0.53, "mean_phonon_energy_meV": 20, "huang_rhys_factor": 26.5, "classical_barrier_to_nonradiative_capture_eV": 0.39, "emission_peak_if_radiative_eV": 0.91, "emission_width_at_300_K_eV": 0.4}}, "ground_state": {"method": "r²SCAN+rVV10", "program": "our DFT code", "energy_above_hull_meV_per_atom": 19, "magnetic_order": "none"}, "notes_on_the_results": {"notes": ["Aligned by the mean electrostatic potential, HSE06's valence-band top lies 0.30 eV below r²SCAN+rVV10's, and its conduction-band bottom 0.20 eV above r²SCAN+rVV10's, whose gap is 1.38 eV with the supercell's settings. Unless it is said below, a deep level stays put while those edges move, so its depth changes by that edge's shift.", "The level (0/−2) takes more than one electron at once, but there the charge −1 lies 0.00 eV higher, so near that a negative U isn't shown.", "At a charge of +2, it has 4 Se at 2.43 to 2.69 Å, where Zn had 4 Se at 2.39 to 2.52 Å. At a charge of +1, with one unpaired electron and 80% of the atoms' spin on two Se, it has 3 Se at 2.42 to 2.69 Å, where Zn had 4 Se at 2.39 to 2.52 Å (of which 1 Se is now 3.04 Å away), and lies 0.4 Å off the site. At a charge of 0, it has 3 Se at 2.44 to 2.67 Å, where Zn had 4 Se at 2.39 to 2.52 Å (of which 1 Se is now 3.39 Å away), and lies 0.8 Å off the site. At a charge of −2, it has 2 Se at 2.55 to 2.71 Å and 1 In at 2.58 Å, where Zn had 4 Se at 2.39 to 2.52 Å (of which 2 Se are now 3.29 to 3.40 Å away), and lies 1.2 Å off the site.", "These energies put the crystal 19 meV per atom above its competing phases of other formulas, which is within the functional's error, so it is taken as level with them, which narrows the chemical potentials' range or fixes them.", "At a charge of +1 the defect can capture an electron from the conduction-band bottom, which frees 1.44 eV. The atoms then move, by 4.6 amu^½ Å in mass-weighted distance, and give 0.53 eV to phonons, so the emission peaks at 0.91 eV. Of that relaxation, 0.09 eV is the correction for the cell's size, mostly for the ions' polarisation beyond it. The motion and its forces are only those within the cell. By the forces that set off that motion, the phonons' mean energy is 20 meV, and so the Huang–Rhys factor is 26. That makes the band 0.24 eV wide at half its height in the cold, and 0.40 eV at 300 K. The two states' parabolas cross 0.39 eV up, which is the classical barrier to capture without light. Any error in HSE06's gap passes into these energies. Stiff modes rule the phonons' mean energy, so the Huang–Rhys factor is a lower bound. In our tests in GaN, this method's emission peaks were 0.15 to 0.9 eV too low.", "That near the valence-band top, and at so high a charge, (+2/+1) may not lie in the gap at all, given the error of the correction for the cell's size.", "The level (+2/+1) lies inside r²SCAN's own valence band, and would leave the gap if it moved with that edge to HSE06's. Only the nearest neighbours are listed, so longer bonds may be left out."], "on_the_method": {"known_error": "This sort of defect wasn't checked systematically, but donors' levels deeper than 0.1 eV were 0.4 eV from measured ones on average, and anion vacancies' 0.6 eV; formation energies were 0.5 eV off for Schottky and Frenkel pairs, nearly all in halides, and a like calculation of neutral oxygen vacancies was 0.8 eV off."}}, "run_times": {"this_property": ["Our DFT code, r²SCAN single point, 2 runs (11 atoms): 11 s (50 k-points) and 24 s (162 k-points) on 4 vCPUs (AMD EPYC).", "Our DFT code, r²SCAN single point with band energies, 4 runs (11 atoms): from 11 s (50 k-points, bands at 3 k-points) to 28 s (81 k-points, bands at 4 k-points) on 4 vCPUs, summing to 77 s.", "Our DFT code, HSE06 single point (11 atoms, 4×4×4 k-mesh): 53 s on 16 vCPUs (AMD EPYC).", "Our DFT code, r²SCAN DFPT Γ-point phonons, permittivity and Born charges with their ground state (11 atoms, 98 k-points, further k-points of its own for the field's response): 72 s on 16 vCPUs (AMD EPYC).", "pydefect, finite-size charge corrections, 26 runs: 2 to 4 s each on 4 vCPUs, summing to 66 s.", "Its runs, timed or not, include those on the perfect crystal, and any on an element, but not those behind its hull of competing phases."]}}